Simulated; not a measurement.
{"formula": "Sr8Bi5Cl", "space_group": "I-4", "property": "spin–orbit splittings at the band edges", "method": {"name": "r²SCAN with spin–orbit coupling", "program": "dft", "known_error": "In our tests on 11 semiconductors with no atom heavier than tellurium, r²SCAN's split-off energies were typically 5% under the measured ones (in Carrier and Wei, arXiv:cond-mat/0403409), while its gaps are usually too narrow, and its spin splittings have had only one test against measurement (Sakano et al., arXiv:1205.3005)."}, "notes": ["The bands, and so the gap, were made self-consistent with spin–orbit coupling, with no atom moved.", "The remaining notes are on the crystal's structure and ground state.", "The ground state's two gaps alone don't show whether spin–orbit coupling has inverted the bands.", "Without spin–orbit coupling, the gap in r²SCAN+rVV10 of a compound of Pb, Bi or Po can be far wider than the real one, as it is in PbTe and Bi₂Te₃.", "With spin–orbit coupling a gap in r²SCAN+rVV10 is usually too narrow, unless the bands are inverted, so it needn't be nearer the real one than the gap without."], "caution": "Some of these results are doubtful; see the notes after them.", "values": {"r²SCAN_gap_without_the_coupling_eV": 0.87, "r²SCAN_gap_with_the_coupling_eV": 0.46, "valence_top_at": "Γ", "conduction_bottom_at": "Γ", "valence_spin_splitting_meV": 0, "valence_spin_splitting_coefficient_α_eV_Å": "under 0.05", "conduction_spin_splitting_meV": 0, "conduction_spin_splitting_coefficient_α_eV_Å": 0.12}, "structure": {"cell": {"a": 9.995, "c": 10.17}, "sites": [["Sr", "8g", 0.0674, 0.1803, 0.2976], ["Sr", "8g", 0.0776, 0.3161, 0.9292], ["Bi", "2a", 0, 0, 0], ["Bi", "8g", 0.1299, 0.2498, 0.6152], ["Cl", "2c", 0, 0.5, 0.25]], "relaxed_in": "r²SCAN+rVV10", "starting_structure": "a calculated one from the Alexandria database"}, "ground_state": {"method": "r²SCAN+rVV10", "program": "dft", "energy_above_hull_meV_per_atom": 43, "magnetic_order": "none"}, "notes_on_the_results": {"notes": ["In so narrow a gap the coupling may have inverted the bands, which this calculation doesn't check.", "Without the coupling, the valence edge at Γ has three levels within 356 meV. With it, the second pair of levels there lies 211 meV lower than the first, and the third 1.03 eV lower. The closest fit to one threefold level has a split-off energy of 874 meV. That doesn't count as a value, since levels so far apart may be unrelated, and fit by chance.", "Without the coupling, the conduction edge isn't a threefold level that lies clear of the other bands, so it gets no split-off energy.", "Spins at the valence edge: the band's two branches lie within 1 meV of each other. Near Γ they have no splitting that is linear in k, or one with a coefficient under 0.05 eV Å. The fit gives about 0.044, which is too small to be resolved here.", "Spins at the conduction edge: the band's two branches lie within 1 meV of each other. Near Γ they part by 2αk, with a linear coefficient α of 0.12 eV Å across [0 0 1] and next to nothing along it. The spins turn the opposite way to k as k goes round the point, in Dresselhaus's pattern. Their component along any one axis makes up at most 50% of their squared length, with each direction of k weighted by its splitting squared. Rashba's pattern makes up 0% of the spins' squared length, with the same weights."]}, "run_times": {"this_property": ["r²SCAN single point, 2 runs (14 atoms): 11 s (3×3×3 k-mesh) and 40 s (72 k-points) on 4 vCPUs (Intel Xeon).", "r²SCAN single point with band energies (14 atoms, 4×4×4 k-mesh, bands at 41 k-points): 21 s on 16 vCPUs (Intel Xeon).", "r²SCAN single point with band energies (14 atoms, 4×4×4 k-mesh, bands at 3 k-points): 39 s on 4 vCPUs (Intel Xeon).", "r²SCAN+SOC single point with band energies (14 atoms, 3×3×3 k-mesh, with a search for the band edges over many further k-points): 1.7 min on 16 vCPUs (Intel Xeon).", "Together these used 39 vCPU-minutes."]}}